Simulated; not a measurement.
{"formula": "AgCuAl2Te4", "space_group": "I-4", "property": "lattice thermal conductivity", "of": {"temperature_K": 300}, "method": {"name": "the phonons' Boltzmann equation with three-phonon, four-phonon and isotope scattering, and wave-like tunnelling between branches, on forces from r²SCAN+rVV10", "program": "The DFT code, phono3py 4.13 and FourPhonon 1.3, with our own scripts for the force constants", "known_error": "In our test of r²SCAN near 300 K on 44 crystals that are bonded in three dimensions, it lay typically 13% above single crystals' measured values and 50% above polycrystals', and one in ten was off by a factor of 2."}, "notes": ["Ag and Cu are ordered here on sites with like surroundings, over which a real sample may mix them at random. The conductivity is the ordered model's. Scattering by disorder is left out, so the disordered alloy's may be several times lower, above all where it mixes unlike masses.", "The conductivity is a mean over directions, for the perfect lattice as it is at 0 K, whether or not that survives to this temperature.", "The force constants were fitted to the forces in 178 randomly displaced supercells, with Born charges found by perturbation theory with r²SCAN.", "The strongest bonds set the cubic forces' share, which says little of a loosely held atom.", "The carriers' medians are weighted by the heat that each mode carries, and that of the free path needn't be the product of the other two. These medians follow whichever modes still carry the heat, so more scattering can raise them.", "Branches are counted from the lowest at each wavevector.", "The phonons' mesh has 1,210 wavevectors, and a listed mode's share of the heat is that of all its equivalent wavevectors together. The modes nearest Γ also stand for the longer waves that the mesh misses, so their shares, and those of the lowest frequencies, depend on the mesh. The four-phonon rates are sampled at random, so the lifetime and share of a mode that is scattered mostly that way can be far off.", "Tunnelling between branches is in the conductivity, and is left out of the shares of the heat and of the medians.", "The grains' walls are taken to scatter every phonon. The values by axis within one grain have the bulk crystal's tunnelling.", "Wavevectors q are in the reciprocal axes of the conventional cell.", "The values leave out spin–orbit coupling.", "The remaining notes are on the crystal's structure and ground state.", "r²SCAN+rVV10 puts Cu's and Ag's filled d levels too high, so such a compound's gap is typically 0.6 to 1.1 eV too narrow, and can close.", "With spin–orbit coupling a gap in r²SCAN+rVV10 is usually too narrow, so it needn't be nearer the real one than the gap without."], "caution": "Some of these results are doubtful; see the notes after them.", "structure": {"cell": {"a": 6.16, "c": 12.05}, "sites": [["Ag", "2a", 0, 0, 0], ["Cu", "2c", 0, 0.5, 0.25], ["Al", "2b", 0, 0, 0.5], ["Al", "2d", 0, 0.5, 0.75], ["Te", "8g", 0.2372, 0.2445, 0.3692]], "relaxed_in": "r²SCAN+rVV10", "starting_structure": "a calculated one from the Open Quantum Materials Database"}, "values": {"conductivity_W_per_m_K": 3.9, "conductivity_by_axis_W_per_m_K": {"a": 4.1, "b": 4.1, "c": 3.4}, "isotopically_pure_conductivity_W_per_m_K": 3.9, "conductivity_in_100_nm_grains_W_per_m_K": 1.9, "conductivity_by_axis_within_one_100_nm_grain_W_per_m_K": {"a": 2.1, "b": 2.1, "c": 1.6}, "frequency_below_which_heat_is_carried_in_100_nm_grains_cm-1": {"50%": 45, "90%": 100}, "percent_of_heat_by_the_lowest_three_branches_in_100_nm_grains": 50, "lattice_thermal_diffusivity_mm2_per_s": 2.8, "isochoric_heat_capacity_MJ_per_m3_K": 1.37, "heat_carriers": {"median_free_path_nm": 120, "median_speed_km_per_s": 1.8, "median_lifetime_ps": 61, "percent_of_heat_capacity_that_carries_half_the_heat": 0.45}, "frequency_below_which_heat_is_carried_cm-1": {"50%": 25, "90%": 75}, "percent_of_heat_by_frequency_cm-1": {"0 to 20": 37, "20 to 40": 35, "40 to 60": 13, "60 to 80": 6, "80 to 100": 4, "100 to 120": 2, "over 120": 3}, "percent_of_heat_by_branch": {"1": 33, "2": 24, "3": 17, "4": 5, "5": 7, "6": 2, "7 to 24": 13}, "modes_that_carry_the_most_heat": [{"branch": 1, "at": "q = (1/11, 0, 0)", "equivalent_wavevectors": 4, "frequency_cm-1": 11, "speed_km_per_s": 2.3, "lifetime_ps": 510, "percent_of_heat": 7.3}, {"branch": 3, "at": "q = (1/11, 0, 0)", "equivalent_wavevectors": 4, "frequency_cm-1": 18, "speed_km_per_s": 3.6, "lifetime_ps": 130, "percent_of_heat": 4.8}, {"branch": 1, "at": "q = (1/11, 0, 1/5)", "equivalent_wavevectors": 8, "frequency_cm-1": 11, "speed_km_per_s": 1.5, "lifetime_ps": 360, "percent_of_heat": 4.3}, {"branch": 2, "at": "q = (1/11, 0, 0)", "equivalent_wavevectors": 4, "frequency_cm-1": 12, "speed_km_per_s": 2.1, "lifetime_ps": 290, "percent_of_heat": 3.7}, {"branch": 3, "at": "q = (0, 0, 1/5)", "equivalent_wavevectors": 2, "frequency_cm-1": 20, "speed_km_per_s": 3.5, "lifetime_ps": 160, "percent_of_heat": 3.3}, {"branch": 3, "at": "q = (1/11, 0, 1/5)", "equivalent_wavevectors": 8, "frequency_cm-1": 29, "speed_km_per_s": 3.6, "lifetime_ps": 49, "percent_of_heat": 3.2}, {"branch": 2, "at": "q = (1/11, 0, 1/5)", "equivalent_wavevectors": 8, "frequency_cm-1": 17, "speed_km_per_s": 2.2, "lifetime_ps": 100, "percent_of_heat": 2.6}, {"branch": 1, "at": "q = (1/11, 1/11, 0)", "equivalent_wavevectors": 4, "frequency_cm-1": 11, "speed_km_per_s": 1.6, "lifetime_ps": 350, "percent_of_heat": 2.1}], "heat_capacity_weighted_anharmonic_linewidth_percent_of_frequency": 1.6, "cubic_forces_at_classical_thermal_displacements_percent_of_harmonic": 21, "four_phonon_percent_of_heat_carrying_phonons_scattering": 21, "tunnelling_percent_of_conductivity": 2}, "ground_state": {"method": "r²SCAN+rVV10", "program": "dft", "energy_above_hull_meV_per_atom": 7, "magnetic_order": "none"}, "notes_on_the_results": {"notes": ["The conductivity would be 29% higher without four-phonon scattering, and 1% lower in the relaxation-time approximation.", "Our own correction for the longest sound waves, which phono3py's mesh samples poorly, gives 16% of the conductivity.", "Tunnelling isn't calculated again for the mean values without four-phonon scattering, with one isotope of each element and in grains, but is held at 0.08 W/(m K).", "By the fitted force constants, the lowest optical mode at Γ is 43 cm⁻¹, moving the atoms mostly perpendicular to c, with 49% of its kinetic energy on Te, 34% on Ag and 15% on Cu; and the lowest mode of the waves that double the cell, at q = (1/2, 1/2, 0), is 33 cm⁻¹, moving the atoms mostly perpendicular to c, with 49% of its kinetic energy on Te and 44% on Ag. Under 40 cm⁻¹ the fit can be off by tens of cm⁻¹, and can hide a weak instability.", "A separate calculation of its harmonic spectrum, by frozen waves, found no imaginary mode at its own wavevectors."]}, "run_times": {"this_property": ["Drawing of randomly displaced supercells: 1 s on 4 vCPUs (AMD EPYC).", "r²SCAN+rVV10 single point, 162 runs: from 8 s (32 atoms, 2×2×2 k-mesh) to 39 s (40 atoms, 2×2×2 k-mesh) on 16 vCPUs, summing to 37 min.", "r²SCAN+rVV10 single point, 20 runs (24 atoms, 9 k-points): 21 to 25 s each on 4 vCPUs (AMD EPYC), summing to 7.8 min.", "r²SCAN DFPT permittivity and Born charges with their ground state (8 atoms, 75 k-points, 6×6×6 k-mesh for the density and further k-points of its own for the field's response): 44 s on 16 vCPUs (AMD EPYC).", "phono3py and FourPhonon, phonon Boltzmann transport with three-phonon scattering and randomly sampled four-phonon processes, after a fit of force constants to given forces (8 atoms, 1,210 three-phonon q-points): 2.7 min on 16 vCPUs (AMD EPYC).", "Together these used 11 vCPU-hours."]}}